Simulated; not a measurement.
{"formula": "PdInF6", "space_group": "P-1", "property": "phonon spectrum", "method": {"name": "harmonic phonons by finite displacements in r²SCAN", "program": "The DFT code for the forces and phonopy 4.13 for the interpolation, with our own scripts for the force constants and sums", "known_error": "In our tests of r²SCAN on magnetic insulators, mostly with a U, the highest optical frequency at Γ, without any longitudinal shift, was typically 1% from the measured one and at worst 35% (17 crystals), and the entropy, which lacks the spins' part, up to 22% too low (4)."}, "notes": ["The force constants are from frozen waves at 8 distinct wavevectors, on a superlattice that is at least 10 Å across.", "The LO–TO splitting is from Born charges and ε∞ found by perturbation theory with PBEsol+U, on the crystal as relaxed in PBEsol+U, with a U of 3.5 eV on Pd, so the longitudinal modes and the highest frequency are less sure than the rest.", "The optical frequencies at Γ are without the shift of the longitudinal modes.", "The sums over the modes are given whether or not the crystal survives to each temperature, and leave out anharmonicity, thermal expansion and the spins' part.", "An instability between the calculated wavevectors could be missed, as could a weak one to a uniform strain.", "The Debye temperature is that of a Debye spectrum with the same mean frequency, and can lie far from the usual one, which rests on the sound waves.", "The dispersion's lines are in the reciprocal axes of the conventional cell, and run from Γ up to the wave that doubles the primitive cell. A point with * is interpolated, which is least sure for the lowest branches, and can make a real mode imaginary. At ζ = 0 the longitudinal modes have their shift for that direction.", "Wavevectors q are in the reciprocal axes of the conventional cell.", "The remaining notes are on the crystal's structure and ground state.", "r²SCAN can choose the wrong magnetic order, or give one to a crystal that really has none."], "caution": "The crystal's structure or ground state is in some doubt; see the notes after the results.", "structure": {"cell": {"a": 5.029, "b": 5.09, "c": 5.563, "alpha": 89.71, "beta": 63.46, "gamma": 61.86}, "sites": [["Pd", "1a", 0, 0, 0], ["In", "1g", 0, 0.5, 0.5], ["F", "2i", 0.1456, 0.0948, 0.2445], ["F", "2i", 0.1605, 0.236, 0.7566], ["F", "2i", 0.4917, 0.4103, 0.2561]], "relaxed_in": "r²SCAN", "starting_structure": "a calculated one from the Alexandria database"}, "values": {"has_imaginary_modes": false, "highest_frequency_cm-1": 613, "optical_frequencies_at_gamma_cm-1": [124, 124, 142, 155, 159, 174, 202, 218, 225, 243, 260, 283, 301, 319, 343, 355, 449, 499, 530, 534, 582], "highest_longitudinal_frequency_at_gamma_cm-1": 612, "frequencies_at_zone_boundary_cm-1": {"q = (1/2, 0, 0)": [49, 53, 88, 103, 114, 121, 154, 158, 166, 207, 214, 235, 238, 243, 290, 310, 318, 344, 376, 498, 512, 531, 540, 570], "q = (1/2, 1/2, 1/2)": [56, 64, 76, 104, 131, 135, 151, 160, 164, 179, 221, 229, 240, 241, 287, 317, 345, 364, 393, 498, 522, 536, 542, 553], "q = (0, 1/2, 1/2)": [59, 63, 81, 105, 133, 133, 149, 158, 163, 175, 223, 224, 237, 261, 276, 314, 350, 361, 395, 499, 518, 534, 544, 552], "q = (0, 0, 1/2)": [73, 89, 96, 108, 113, 131, 138, 149, 173, 197, 213, 222, 255, 286, 296, 300, 321, 327, 383, 442, 514, 515, 578, 610], "q = (1/2, 0, 1/2)": [73, 90, 96, 103, 110, 125, 130, 172, 174, 189, 192, 248, 260, 279, 282, 315, 319, 337, 383, 442, 513, 517, 577, 598], "q = (1/2, 1/2, 0)": [80, 85, 97, 101, 109, 111, 129, 137, 176, 188, 225, 241, 258, 280, 281, 308, 312, 338, 376, 446, 514, 516, 576, 603], "q = (0, 1/2, 0)": [81, 83, 103, 104, 111, 115, 126, 151, 178, 194, 217, 228, 261, 285, 292, 314, 325, 334, 374, 444, 509, 514, 578, 596]}, "dispersion_cm-1": {"(ζ, 0, 0)": {"ζ = 0": [0, 0, 0, 124, 126, 142, 159, 160, 174, 203, 218, 227, 243, 260, 283, 308, 319, 344, 361, 449, 530, 534, 574, 582], "ζ = 1/8*": [9, 12, 42, 120, 126, 142, 151, 161, 173, 203, 218, 228, 249, 261, 283, 301, 319, 344, 362, 449, 530, 534, 573, 582], "ζ = 1/4*": [26, 27, 79, 113, 122, 130, 144, 160, 173, 204, 215, 229, 250, 260, 283, 296, 319, 344, 366, 456, 530, 534, 564, 579], "ζ = 3/8*": [41, 45, 98, 107, 110, 120, 150, 158, 171, 207, 213, 233, 242, 248, 289, 305, 318, 344, 372, 474, 531, 533, 544, 573], "ζ = 1/2": [49, 53, 88, 103, 114, 121, 154, 158, 166, 207, 214, 235, 238, 243, 290, 310, 318, 344, 376, 498, 512, 531, 540, 570]}, "(0, ζ, 0)": {"ζ = 0": [0, 0, 0, 124, 125, 142, 155, 168, 180, 203, 218, 225, 243, 260, 283, 319, 319, 348, 368, 449, 504, 530, 582, 591], "ζ = 1/8*": [26, 28, 32, 118, 123, 149, 155, 164, 173, 197, 220, 225, 246, 268, 284, 314, 322, 351, 364, 448, 505, 528, 582, 592], "ζ = 1/4*": [51, 54, 62, 108, 119, 148, 153, 157, 165, 194, 218, 227, 250, 284, 288, 305, 324, 355, 359, 446, 506, 523, 580, 594], "ζ = 3/8*": [72, 75, 87, 102, 113, 133, 135, 153, 174, 194, 217, 228, 256, 291, 293, 303, 325, 343, 369, 444, 508, 516, 579, 595], "ζ = 1/2": [81, 83, 103, 104, 111, 115, 126, 151, 178, 194, 217, 228, 261, 285, 292, 314, 325, 334, 374, 444, 509, 514, 578, 596]}, "(0, 0, ζ)": {"ζ = 0": [0, 0, 0, 124, 129, 142, 157, 164, 188, 203, 218, 229, 243, 260, 283, 304, 319, 347, 355, 449, 509, 534, 582, 605], "ζ = 1/8*": [23, 28, 35, 122, 129, 137, 155, 166, 184, 204, 216, 226, 250, 263, 284, 303, 321, 345, 358, 448, 510, 531, 581, 606], "ζ = 1/4*": [45, 54, 69, 116, 126, 130, 148, 168, 174, 207, 209, 223, 255, 273, 286, 301, 324, 337, 367, 445, 512, 525, 580, 608], "ζ = 3/8*": [64, 76, 95, 107, 116, 131, 140, 158, 172, 201, 211, 222, 256, 284, 290, 299, 326, 328, 378, 443, 514, 517, 578, 610], "ζ = 1/2": [73, 89, 96, 108, 113, 131, 138, 149, 173, 197, 213, 222, 255, 286, 296, 300, 321, 327, 383, 442, 514, 515, 578, 610]}}, "density_of_states": {"bin_width_cm-1": 40, "percent_of_modes": [1, 7, 11, 13, 9, 9, 8, 9, 8, 4, 0, 3, 5, 5, 7, 1]}, "mean_frequency_cm-1": 270, "mean_frequency_by_element_cm-1": {"Pd": 227, "In": 174, "F": 294}, "debye_temperature_of_the_mean_frequency_K": 519, "widest_gap_cm-1": 47, "branch_groups": [{"branches": 19, "range_cm-1": [0, 395], "kinetic_energy_percent": {"F": 72, "In": 15, "Pd": 13}}, {"branches": 5, "range_cm-1": [442, 613], "kinetic_energy_percent": {"F": 87}}], "zero_point_energy_meV_per_atom": 50.3, "vibrational_free_energy_meV_per_atom": {"50 K": 50, "100 K": 47, "200 K": 34, "298 K": 12, "600 K": -95, "1000 K": -294}, "vibrational_entropy_J_per_K_mol_atoms": {"50 K": 2.3, "100 K": 7.6, "200 K": 17.6, "298 K": 25.5, "600 K": 41.4, "1000 K": 53.7}, "isochoric_heat_capacity_J_per_K_mol_atoms": {"50 K": 4.6, "100 K": 10.9, "200 K": 18.0, "298 K": 21.1, "600 K": 23.8, "1000 K": 24.5}, "isochoric_specific_heat_at_298_K_J_per_g_K": 0.503, "mean_on_site_force_constant_N_per_m": {"Pd": 486, "In": 314, "F": 124}, "rms_displacement_along_one_axis_at_298_K_Å": {"Pd": 0.089, "In": 0.096, "F": 0.127}, "rms_displacement_along_one_axis_at_0_K_Å": {"Pd": 0.035, "In": 0.037, "F": 0.066}, "rms_displacement_by_axis_at_298_K_Å": {"Pd": {"a": 0.091, "b": 0.092, "c": 0.088}, "In": {"a": 0.098, "b": 0.101, "c": 0.095}, "F": {"a": 0.122, "b": 0.126, "c": 0.133}}}, "ground_state": {"method": "r²SCAN", "program": "dft", "energy_above_hull_meV_per_atom": 50, "magnetic_order": "antiferromagnetic"}, "notes_on_the_results": {"notes": ["The zone's boundary is listed only where a wave doubles the cell. The softest mode there has 43% of its kinetic energy on In, 34% on Pd and 24% on F, and moves the atoms mostly along c.", "The forces are those of its calculated antiferromagnetic order at 0 K.", "The remaining notes are on the crystal's structure and ground state.", "Without a U, the gap in r²SCAN of a compound with moments on an open d shell can be several times too narrow."]}, "run_times": {"this_property": ["r²SCAN single point, 124 runs (spin-polarised): from 13 s (16 atoms, 256 k-points) to 65 s (32 atoms, 128 k-points) on 16 vCPUs, summing to 84 min.", "PBEsol+U single point, 4 runs (16 atoms, spin-polarised): from 9 s (24 k-points, light settings) to 16 s (48 k-points) on 4 vCPUs (AMD EPYC), summing to 50 s.", "PBEsol+U single point (16 atoms, 192 k-points, spin-polarised): 19 s on 16 vCPUs (AMD EPYC).", "PBEsol+U search for the lowest filling of the orbitals, 2 runs (16 atoms, 12 k-points, spin-polarised, light settings): 5 to 6 s each on 4 vCPUs (AMD EPYC).", "PBEsol+U relaxation (16 atoms, 48 k-points, spin-polarised, 8 steps): 17 s on 16 vCPUs (AMD EPYC).", "PBEsol+U single point with band energies, 3 runs (16 atoms, 192 k-points, spin-polarised): from 18 s (bands at 24 k-points) to 23 s (bands at 45 k-points) on 16 vCPUs (AMD EPYC), summing to 63 s.", "PBEsol+U DFPT permittivity and Born charges with their ground state (16 atoms, 96 k-points, further k-points of its own for the field's response, spin-polarised): 54 s on 16 vCPUs (AMD EPYC).", "phonopy, phonon spectrum and thermal properties from given force constants (8 atoms): 5 s on 4 vCPUs (Intel Xeon).", "phonopy, phonon density of states from given force constants (8 atoms): 3 s on 4 vCPUs (Intel Xeon).", "phonopy, phonon dispersion from given force constants (8 atoms): 3 s on 4 vCPUs (Intel Xeon).", "Together these used 23 vCPU-hours."]}}